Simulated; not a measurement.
{"formula": "BaPbO3", "space_group": "Imma", "property": "refractive index and optical absorption", "method": {"name": "r²SCAN by independent particles, moved to HSE06's gap, without excitons, local fields, phonons or spin–orbit coupling", "program": "dft", "known_error": "In our tests on 54 crystals with direct gaps over 1.2 eV, it missed the refractive index measured below the gap by 3% on average, while Abbe numbers were about a quarter too high, and absorption near the edge was often only half the measured."}, "notes": ["If p, d or f levels of Pb form a band edge, spin–orbit coupling mixes them, which can brighten a weak or forbidden transition, though not one that parity forbids."], "caution": "Some of these results are doubtful; see the notes after them.", "values": {"refractive_index_at_long_wavelengths": 2.59, "electronic_permittivity": 6.73, "refractive_index_at_589_nm": 2.34, "refractive_index_at_589_nm_by_polarisation": {"along a": 2.31, "along b": 2.35, "along c": 2.38}, "birefringence_at_long_wavelengths": 0.05, "birefringence_at_589_nm": 0.067, "abbe_number": null, "onset_of_direct_absorption_at_1_per_μm_eV": 1.05, "onset_above_band_gap_eV": 0.55, "onset_of_direct_absorption_at_10_per_μm_eV": 1.49, "direct_absorption_at_589_nm_per_μm": 13, "efficiency_of_an_ideal_solar_cell_0.5_μm_thick_by_direct_absorption_percent": 10.1}, "structure": {"cell": {"a": 6.046, "b": 8.536, "c": 6.118}, "sites": [["Ba", "4e", 0, 0.25, 0.4953], ["Pb", "4a", 0, 0, 0], ["O", "4e", 0, 0.25, 0.9352], ["O", "8g", 0.25, 0.0361, 0.25]], "relaxed_in": "r²SCAN", "starting_structure": "a calculated one from the Materials Project"}, "ground_state": {"method": "r²SCAN", "program": "dft", "energy_above_hull_meV_per_atom": 0, "magnetic_order": "none"}, "notes_on_the_results": {"notes": ["Every transition is moved up by 0.21 eV, which makes the least direct gap 0.50 eV, as in HSE06. That is also its band gap.", "The transition across r²SCAN's least direct gap, at Γ, is forbidden or nearly so: its Kane energy 2|p|²/m is under 0.01 eV. The first transition at that point whose mean Kane energy is 1 eV or more lies 0.59 eV higher.", "Direct absorption that is under 1 per μm, but can still matter in a thick piece, begins at the least direct gap of 0.50 eV.", "The polarisations' onsets lie close together: their spread, from where one reaches 1 per μm to where all do, is 0.07 eV.", "Up to 7 eV, the mean ε₂, smoothed by 0.1 eV, has peaks of 3.5 at 1.6 eV and 4.4 at 5.0 eV.", "Light of 589 nm lies above the direct gap, so the index there is the real part of a complex one, which we haven't tested and which can change fast with the wavelength. The mean index doesn't rise from 656 nm to 486, where it is 2.43 and 2.31, so it has no Abbe number.", "Sunlight (AM1.5G) offers 66.7 mA/cm² above the band gap of 0.50 eV, of which a film 500 nm thick on a mirror, with no reflection at its front, absorbs 47.2. With only the radiative loss of a perfect absorber with that gap, a film's efficiency would be 10.1%.", "Where absorption is strong near so narrow a direct gap, a small error in that gap changes the index greatly, even at long wavelengths. So the index, the permittivity and any birefringence may be far off.", "The onsets share the error of HSE06's gap. In our tests on 27 semiconductors to which it gave under 1 eV, HSE06 missed the measured gap by 0.2 eV on average.", "The remaining notes are on the crystal's structure and ground state.", "The crystal's relaxation began in space group C2/m with 10 atoms in the primitive cell, and ended within 0.03 Å of the higher symmetry of space group Imma.", "In r²SCAN, a gap as narrow as this crystal's is often half the real one, or less."]}, "run_times": {"this_property": ["HSE06 single point with band energies, 2 runs (10 atoms, 5×5×5 k-mesh, bands at 5 k-points): 19 to 23 s each on 16 vCPUs (AMD EPYC).", "r²SCAN single point with independent-particle optics (10 atoms, 192 k-points, 96-point k-mesh for the optics, 86 bands, k·p interpolation between the k-points): 32 s on 4 vCPUs (AMD EPYC).", "r²SCAN single point with independent-particle optics (10 atoms, 192 k-points, 1 k-point for the optics, 23 empty bands): 15 s on 4 vCPUs (AMD EPYC).", "Together these used 14 vCPU-minutes."]}}